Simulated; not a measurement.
{"formula": "ZrGeO4", "space_group": "I4_1/a", "property": "core-level binding energy in X-ray photoemission", "of": {"line": "O 1s"}, "method": {"name": "HSE06 without the valence electrons' spin–orbit coupling, with a core electron taken out of one atom in a supercell of 96 atoms, and the valence electrons relaxed (ΔSCF)", "program": "dft", "known_error": "In our tests without moments, this calculation in HSE06 missed 25 measured lines of B to Ti by 0.45 eV on average, mostly on the low side."}, "notes": ["The hole leaves the supercell charged. The DFT code adds 0.45 eV for its periodic images, with the electrons' permittivity of 4.4 to 4.6 that it gives in r²SCAN.", "Counted from the valence band's top, an energy tells as much of that top as of the atom's charge, and a spectrum that is counted from the Fermi level would lie higher.", "The energies are the calculation's own, with no measured line to set their scale. In the supercell, the DFT code's search for a lower state of the electrons was off. Satellites, vibrations and surfaces are left out.", "The remaining notes are on the crystal's structure and ground state.", "The gap in r²SCAN is typically 20 to 30% too narrow, by our tests."], "structure": {"origin_choice": 2, "cell": {"a": 4.872, "c": 10.595}, "sites": [["Zr", "4a", 0, 0.25, 0.125], ["Ge", "4b", 0, 0.25, 0.625], ["O", "16f", 0.172, 0.0166, 0.2935]], "relaxed_in": "r²SCAN", "starting_structure": "a measured one from the Crystallography Open Database"}, "values": {"binding_energy_from_the_valence_band_top_eV": 526.88, "counted_from": "the valence band's top"}, "ground_state": {"method": "r²SCAN", "program": "dft", "energy_above_hull_meV_per_atom": 0, "magnetic_order": "none"}, "notes_on_the_results": {"notes": ["The same calculation in plain r²SCAN gives 528.32 eV. Part of that difference is the core's own, and alike in all of the element's crystals."]}, "run_times": {"this_property": ["HSE06 single point (12 atoms, 72 k-points): 21 s on 16 vCPUs (Intel Xeon).", "r²SCAN DFPT permittivity and Born charges with their ground state (12 atoms, 75 k-points, 75-point k-mesh for the density and further k-points of its own for the field's response): 5 s on 16 vCPUs (AMD EPYC).", "pydefect, image-charge correction: 2 s on 4 vCPUs (AMD EPYC).", "HSE06 ΔSCF core-level binding energy from a ground state and a spin-polarised core-hole run (96 atoms, 9 k-points): 70 min on 32 vCPUs (AMD EPYC).", "r²SCAN single point (12 atoms, 72 k-points): 6 s on 4 vCPUs (AMD EPYC).", "r²SCAN ΔSCF core-level binding energy from a ground state and a spin-polarised core-hole run (96 atoms, 9 k-points): 2.8 min on 16 vCPUs (AMD EPYC).", "Together these used 38 vCPU-hours."]}}